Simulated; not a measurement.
{"formula": "TiS2", "space_group": "P6_3/mmc", "property": "lattice thermal conductivity", "of": {"temperature_K": 300}, "method": {"name": "harmonic phonons by finite displacements in r²SCAN+rVV10", "program": "Our DFT code for the forces and phonopy 4.13 for the interpolation, with our own scripts for the force constants and sums", "known_error": "In our tests of r²SCAN, 11 of 136 crystals with a measured structure had an imaginary mode, and in 7 crystals whose lowest mode was at 20i to 73i cm⁻¹, VASP's lay within 9 cm⁻¹ of it."}, "caution": "Some of these results are doubtful; see the notes after them.", "values": {"conductivity_W_per_m_K": null}, "structure": {"cell": {"a": 3.411, "c": 12.595}, "sites": [["Ti", "2a", 0, 0, 0], ["S", "4f", "1/3", "2/3", 0.1115]], "relaxed_in": "r²SCAN+rVV10", "starting_structure": "a calculated one from the Alexandria database"}, "ground_state": {"method": "r²SCAN+rVV10", "program": "our DFT code", "energy_above_hull_meV_per_atom": 27, "magnetic_order": "none"}, "notes_on_the_results": {"notes": ["No conductivity was calculated, since the Boltzmann equation needs every phonon to be real.", "With so small a gap the electrons are smeared by 0.15 eV, as a metal's are, which can put some of them across it.", "There are imaginary modes at 4 of the 4 wavevectors that were calculated. The lowest calculated mode is 34i cm⁻¹ at M. It has 90% of its kinetic energy on Ti, and moves the atoms mostly perpendicular to c. Ti moves furthest. So the crystal would distort at 0 K, unless zero-point motion prevents it. Heat can make such a structure stable, which harmonic phonons can't show.", "The remaining notes are on the crystal's structure and ground state.", "The crystal lies 27 meV per atom above another structure of this formula, one from the Materials Project in space group P-3m1.", "In r²SCAN+rVV10, a gap as narrow as this crystal's is often half the real one, or less."]}, "run_times": {"this_property": ["Our DFT code, r²SCAN+rVV10 single point, 2 runs (6 atoms): 12 s (1,024 k-points) and 21 s (2,400 k-points) on 4 vCPUs (AMD EPYC).", "Our DFT code, r²SCAN+rVV10 single point, 26 runs: from 19 s (6 atoms, 1,024 k-points) to 83 s (12 atoms, 1,200 k-points) on 16 vCPUs, summing to 20 min.", "phonopy, phonon spectrum and thermal properties from given force constants (6 atoms): 1 s on 4 vCPUs (AMD EPYC).", "phonopy, phonon density of states from given force constants (6 atoms): 1 s on 4 vCPUs (AMD EPYC).", "Together these used 5.3 vCPU-hours."]}}